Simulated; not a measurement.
{"formula": "Y8CN3", "space_group": "R-3m", "property": "magnetic moments under pressure", "method": {"name": "r²SCAN+rVV10, from cells of slightly less and more volume with the shape and atoms relaxed, at 0 K", "program": "dft", "known_error": "In our tests of r²SCAN on three strongly magnetic metals, the net moment's fall with pressure was within 12% of the measured one in two of them, but three times too small in YFe₂, and in 29 crystals whose d ln m/d ln V was 1 or more, another meta-GGA found no magnetic order in half, and typically differed by a factor of two in the rest."}, "notes": ["Its molecules, chains or layers are only weakly bound to one another, so the modulus, and any slope per GPa, is rough."], "caution": "The crystal's structure or ground state is in some doubt; see the notes after the results.", "values": {"log_moment_slope_with_log_volume": 5.1, "hydrostatic_bulk_modulus_GPa": 73.4}, "structure": {"cell": {"a": 7.069, "c": 17.793}, "sites": [["Y", "6c", 0, 0, 0.2592], ["Y", "18h", 0.1652, 0.8348, 0.5914], ["C", "3a", 0, 0, 0], ["N", "9e", 0.5, 0, 0]], "relaxed_in": "r²SCAN+rVV10", "starting_structure": "a calculated one from the Alexandria database"}, "ground_state": {"method": "r²SCAN+rVV10", "program": "dft", "energy_above_hull_meV_per_atom": 52, "magnetic_order": "antiferromagnetic"}, "notes_on_the_results": {"notes": ["With 2% less and more volume (steps of 0.02 in ln V), and the shape and atoms relaxed, in the same magnetic order, the pressure changes by +1.54 and −1.39 GPa, which is a bulk modulus of 73.4 GPa. Each 1% of volume changes a by 0.30% and c by 0.40%.", "The integral of the spin density's size, which is 0.41 μB per atom, changes by −8.77% when squeezed and by +11.65% when stretched, so d ln m/d ln V is 5.10.", "The remaining notes are on the crystal's structure and ground state.", "Only some starts reach its moments, and DFT often gives such a metal moments that the real one lacks, so this one's may not be real."]}, "run_times": {"this_property": ["r²SCAN+rVV10 relaxation in a fixed cell, 5 runs (24 atoms, 196 k-points, spin-polarised): from 41 s (1 step) to 70 s (4 steps) on 16 vCPUs (AMD EPYC), summing to 4.6 min."]}}